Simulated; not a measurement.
{"formula": "La5AgSn2", "space_group": "I4/mmm", "property": "plasma frequency and Fermi velocity", "method": {"name": "r²SCAN", "program": "The DFT code and BoltzTraP2 26.3.1", "known_error": "In our tests on 28 metals, its plasma frequencies missed the measured ones by 13% in the median and were mostly too high, most of all in the magnets Fe and FeSn, at 1.7 and 2.6 times the measured."}, "notes": ["BoltzTraP2 interpolated the bands from 1470 irreducible k-points. The sums over the Fermi surface are at 300 K, without spin–orbit coupling. The plasma frequency is Drude's, unscreened. All electrons are taken to have one mean free path λ, which isn't calculated. Correlations that make electrons heavier are left out."], "values": {"plasma_frequency_eV": 3.22, "rms_fermi_velocity_1e5_m_per_s": 3.49, "resistivity_times_mean_free_path_1e-16_ohm_m2": 17.5, "lowest_plasma_frequency_eV": 2.66, "highest_plasma_frequency_eV": 3.46, "resistivity_times_mean_free_path_along_best_axis_1e-16_ohm_m2": 15.4, "resistivity_times_mean_free_path_along_worst_axis_1e-16_ohm_m2": 24.0}, "structure": {"cell": {"a": 7.282, "c": 9.237}, "sites": [["La", "2a", 0, 0, 0], ["La", "8f", 0.25, 0.25, 0.25], ["Ag", "2b", 0, 0, 0.5], ["Sn", "4c", 0, 0.5, 0]], "relaxed_in": "r²SCAN", "starting_structure": "a calculated one from the Alexandria database"}, "ground_state": {"method": "r²SCAN", "program": "dft", "energy_above_hull_meV_per_atom": 116, "magnetic_order": "none"}, "notes_on_the_results": {"notes": ["The plasma frequency is 3.46 eV in the ab plane and 2.66 along c, with a root mean square of 3.22. On their own k-mesh, these sums have 1.00 states per eV and atom at the Fermi level.", "The resistivity times λ is 15.4 × 10⁻¹⁶ Ω m² in the ab plane and 24.0 along c, with a harmonic mean of 17.5."]}, "run_times": {"this_property": ["r²SCAN single point with band energies (8 atoms, 192 k-points, bands at 40 k-points): 34 s on 4 vCPUs (Intel Xeon).", "r²SCAN single point with band energies, 8 runs (8 atoms, 192 k-points): from 12 s (bands at 102 k-points) to 49 s (bands at 1,470 k-points) on 16 vCPUs, summing to 3.5 min.", "BoltzTraP2, band interpolation and Boltzmann transport, 5 runs (8 atoms): from 3 s (7 bands, 40 irreducible k-points) to 22 s (8 bands, 1,470 irreducible k-points) on 4 vCPUs (Intel Xeon), summing to 41 s.", "Together these used 61 vCPU-minutes."]}}